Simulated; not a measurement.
{"formula": "Cu1.5In0.5O", "space_group": "Pn-3m", "property": "random alloy", "of": {"alloy": "(Cu1-xInx)2O", "x": 0.25}, "method": {"name": "r²SCAN on a special quasirandom cell of 60 atoms, at 0 K and without the entropy of mixing; the gap is HSE06's without spin–orbit coupling, from that cell's highest filled level to its lowest empty one", "program": "The DFT code, and icet 4.0 for the arrangement", "known_error": "In our tests on 80 compounds of Cu or Ag, HSE06 missed the measured gap by 0.35 eV on average, and was usually too narrow."}, "notes": ["The gap is that of one small arrangement, whose outermost levels may lie on a few atoms, so it can differ in a larger cell.", "Neither end member was found to have moments, and the cell was calculated without spin.", "The distances are means over each shared site's 2 nearest atoms in the structure that is given, and leave out any bond that the cell has formed since.", "The formation energy is relative to fcc Cu, tetragonal In and O₂ molecules.", "r²SCAN binds monovalent Cu in oxides too weakly against divalent Cu and the metal, by about 0.1 eV for each Cu atom in our test against measurement. So it makes Cu₂O unstable against CuO and Cu, though the real one is stable."], "caution": "Some of these results are doubtful; see the notes after them.", "structure": {"origin_choice": 2, "cell": {"a": 4.441}, "sites": [[{"Cu": 0.75, "In": 0.25}, "4b", 0, 0, 0], ["O", "2a", 0.25, 0.25, 0.25]], "relaxed_in": "r²SCAN", "starting_structure": "one between the relaxed Cu2O and In2O, both begun in the structure of Cu2O, which is a measured one from the Crystallography Open Database"}, "values": {"band_gap_eV": 0.43, "mixing_energy_meV_per_atom": -38.3, "interaction_parameter_eV_per_shared_site": -0.306, "formation_energy_eV_per_atom": -0.503, "density_g_per_cm3": 6.41, "volume_Å3_per_atom": 14.57, "volume_above_vegards_law_percent": 0.1, "mean_lengths_of_the_given_structures_bonds_Å": {"Cu–O": 1.86, "In–O": 2.48}}, "ground_state": {"method": "r²SCAN", "program": "dft", "energy_above_hull_meV_per_atom": 396}, "notes_on_the_results": {"notes": ["The cell didn't keep the structure that is given, since its atoms moved up to 1.4 Å from their sites, so its values are those of a distorted form.", "By a learned potential, In2O would distort in this structure and gain 384 meV per atom. Its energy and volume leave that out, while the alloy's cell was free to distort, so the mixing energy may be too low, and the departure from Vegard's law may be the distortion's.", "Among measured and predicted phases the hull is of In2O3 (Ia-3), Cu and CuO (C2/c), and lies 434 meV per atom below the end members in this structure, from which the mixing energy is taken.", "The structure is the supercell's average, in Cu2O's symmetry, and the atoms lie up to 1.37 Å from its sites. A learned potential took the relaxation's first steps, and DFT finished it."]}, "run_times": {"this_property": ["r²SCAN single point, 3 runs (6 atoms): from 3 s (432 k-points) to 4 s (108 k-points, spin-polarised) on 4 vCPUs (AMD EPYC), summing to 10 s.", "r²SCAN relaxation (6 atoms, 256 k-points, 5 steps): 7 s on 4 vCPUs (AMD EPYC).", "r²SCAN single point with band energies, 2 runs (6 atoms, 250 k-points): 6 s (bands at 2 k-points) and 8 s (bands at 78 k-points) on 4 vCPUs (AMD EPYC).", "The learned potential PET-MAD, first guess at the structure, which DFT may not use (6 atoms): 15 s on 4 vCPUs (AMD EPYC).", "r²SCAN single point, 10 runs: from 6 s (6 atoms, 5×5×5 k-mesh, spin-polarised) to 18 s (12 atoms, 128 k-points, spin-polarised, light settings) on 4 vCPUs (AMD EPYC), summing to 81 s.", "r²SCAN single point (60 atoms, 120 k-points): 3.5 min on 16 vCPUs (AMD EPYC).", "r²SCAN relaxation, 4 runs (6 atoms): from 6 s (108 k-points, 2 steps) to 14 s (500 k-points, spin-polarised, 4 steps) on 4 vCPUs (AMD EPYC), summing to 41 s.", "r²SCAN relaxation (60 atoms, 48 k-points, 7 steps): 4.5 min on 16 vCPUs (AMD EPYC).", "r²SCAN single point with band energies (6 atoms, 500 k-points, bands at 100 k-points): 10 s on 4 vCPUs (AMD EPYC).", "r²SCAN single point with band energies, 2 runs (60 atoms, 36 k-points): 2.5 min (bands at 39 k-points) and 4.5 min (bands at 124 k-points) on 16 vCPUs (AMD EPYC).", "The learned potential PET-MAD, relaxations of the shaken end members, with the choice of their supercell (60 atoms): 3.3 min on 4 vCPUs (AMD EPYC).", "icet and the learned potential PET-MAD, search for a special quasirandom structure, and its relaxation to start DFT from (60 atoms): 2.2 min on 4 vCPUs (AMD EPYC).", "HSE06 single point with band energies, 2 runs (60 atoms, 8 k-points): 2.6 min (bands at 3 k-points) and 3.9 min (bands at 7 k-points) on 32 vCPUs (AMD EPYC).", "HSE06 single point (60 atoms, 8 k-points): 91 s on 32 vCPUs (AMD EPYC).", "Together these used 8.8 vCPU-hours.", "Its runs, timed or not, include those on its pure end members."]}}